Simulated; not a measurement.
{"formula": "YCuSe2", "space_group": "C2/m", "property": "point defect", "of": {"defect": "interstitial Cu"}, "method": {"name": "DD-RSH-CAM supercell at one k-point, with the atoms held where r²SCAN left them after a search in PBEsol, and corrected for its size", "program": "VASP 6.6.1, with our DFT code for the band gap and the permittivities, and pydefect 0.10.1 for the correction"}, "notes": ["Charges from +3 to −1 were calculated, in a supercell of 48 atoms whose images lie 9.6 Å apart. There, at one mean-value k-point, away from Γ, VASP relaxed nine defect structures with PBEsol, and then, with r²SCAN, the best at each charge that the defect held. A relaxation stops, often at its first step in the second functional, once it is predicted to gain under 4 meV more in the first or 8 meV in the second, and that gain is counted. One that runs out of steps may have up to 50 meV left. The size correction (after Kumagai and Oba) uses a static permittivity of 11.2 to 15.9 by axis.", "VASP then ran DD-RSH-CAM on two of the defect's structures and on the perfect cell, with the atoms held. Those are the states that were stable in r²SCAN or might become so, with any other spin that lay lowest in PBEsol but that neither of the two could hold, and the hybrid hasn't tested any other charge. The valence-band top is the perfect cell's highest level, moved by r²SCAN's step from its k-point to the true top, and the gap of 2.2 eV is DD-RSH-CAM's by our DFT code. DD-RSH-CAM's share of exact exchange falls from 100% at short range to 12% at long range, which is the inverse of the crystal's electronic permittivity, and is half way between at 0.4 Å. In our tests DD-RSH-CAM gives Cu₂O its measured gap, but makes those of CuCl, CuBr and CuI 0.5 to 0.8 eV too wide.", "Only its likeliest places were calculated, so a lower one may have been missed.", "The remaining notes are on the crystal's structure and ground state.", "r²SCAN puts Cu's and Ag's filled d levels too high, so such a compound's gap is typically 0.6 to 1.1 eV too narrow, and can close."], "caution": "Some of these results are doubtful; see the notes after them.", "values": {"stable_charges": null, "transition_levels": null}, "structure": {"cell": {"a": 14.556, "b": 4.07, "c": 7.088, "beta": 117.98}, "sites": [["Y", "4i", 0.2496, 0, 0.255], ["Cu", "4i", 0.0642, 0, 0.4056], ["Se", "4i", 0.1267, 0, 0.7954], ["Se", "4i", 0.3805, 0, 0.7058]], "relaxed_in": "r²SCAN", "starting_structure": "a guess, made by putting other elements into another crystal's structure, and relaxing or resizing it with learned potentials"}, "ground_state": {"method": "r²SCAN", "program": "our DFT code", "energy_above_hull_meV_per_atom": 3, "magnetic_order": "none"}, "notes_on_the_results": {"notes": ["Its levels in DD-RSH-CAM aren't settled, since at a charge of 0 a carrier has a wide orbital, which in so small a cell gains up to 0.2 eV too much by exchange with itself.", "Counting from the valence-band top, the study from r²SCAN's energies, in HSE06's gap of 2.0 eV, has (+1/0) shallow, about 0.063 eV from the conduction-band bottom by a hydrogen-like model.", "These further numbers aren't settled. By DD-RSH-CAM's own states, at +1 and 0, (+1/0) lies 0.10 eV below the conduction-band bottom. The energy of so spread an electron depends on the cell. At its one k-point, the perfect crystal's lowest empty level lies 0.21 eV above the conduction-band bottom, and the electron gains up to 0.22 eV by exchange with itself."], "on_the_method": {"known_error": "This sort of defect wasn't checked systematically, but donors' levels deeper than 0.1 eV were 0.4 eV from measured ones on average, and anion vacancies' 0.2 eV."}}, "run_times": {"this_property": ["Our DFT code, r²SCAN DFPT permittivity and Born charges with their ground state (8 atoms, 135 k-points, further k-points of its own for the field's response): 52 s on 16 vCPUs (AMD EPYC).", "Our DFT code, RPA@r²SCAN dielectric matrix at one q-point with its ground state (8 atoms, 4 k-points, 773 empty bands, 150 eV screening cutoff): 20 s on 16 vCPUs (Intel Xeon).", "Our DFT code, DD-RSH-CAM single point (8 atoms, 108 k-points): 91 s on 16 vCPUs (Intel Xeon).", "Our DFT code, DD-RSH-CAM's screened stand-in single point with band energies (8 atoms, 108 k-points, bands at 2 k-points): 2.4 min on 16 vCPUs (Intel Xeon).", "Our DFT code, r²SCAN single point (8 atoms, 48 k-points): 8 s on 4 vCPUs (Intel Xeon).", "Our DFT code, HSE06 single point with band energies (8 atoms, 108 k-points, bands at 2 k-points): 66 s on 16 vCPUs (AMD EPYC).", "Our DFT code, r²SCAN single point with band energies (8 atoms, 108 k-points, bands at 4 k-points): 11 s on 4 vCPUs (Intel Xeon).", "Our DFT code, r²SCAN DFPT Γ-point phonons, permittivity and Born charges with their ground state (8 atoms, 135 k-points, further k-points of its own for the field's response): 59 s on 16 vCPUs (AMD EPYC).", "pydefect, finite-size charge corrections, 10 runs: 2 s each on 4 vCPUs, summing to 20 s.", "Its runs, timed or not, include those on the perfect crystal, and the semilocal search for the defect's structures."]}}